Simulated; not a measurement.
{"material": "amorphous Sb₁₁S₇₃Se₁₆", "family": "infrared chalcogenide glasses", "design": {"base": "S", "second": "Se", "second_percent": 16, "third": "Sb", "third_percent": 11, "fourth": null, "fourth_percent": 0}, "nominal_atomic_percent": {"S": 73.0, "Sb": 11.0, "Se": 16.0}, "method": "One cell of this glass. A learned potential (a NEP) made a melt of about 100 atoms at 1400 K. The DFT code then cooled it on r²SCAN+rVV10's own forces, from 1200 to 300 K at 14 K/ps under 0.3 GPa, at Γ, with large-core PAW datasets, a cutoff of 300 eV, a smearing of 0.15 eV, steps of 7 fs and a loose convergence of the electrons. It then relaxed the atoms and the volume at 0 K, with its usual datasets. One cell's values scatter about the glass's. The load was chosen to bring six trial glasses near their measured densities when a learned potential cooled them. So fast a quench leaves more disorder than a real glass has, and the composition may really crystallise or unmix. The DFT code calculated the cells in r²SCAN+rVV10 at Γ, without spin. A cell counts as relaxed if no force is over 0.15 eV/Å. A learned potential proposes how the ions follow a strain or a field, and directions in which it slides are pinned. That can leave one cell's modulus a fifth too high. The moduli are Voigt's averages, an upper bound. Neighbours are counted within 0.4 Å of the sum of their covalent radii but not across four-membered rings, and their means are over the atoms. The mean bond length averages each kind of bond's median. The formation energy is from the elements' crystals, in the same build and at the same cutoff but on their own k-meshes, with no correction. The electrons' responses are plain r²SCAN's. ε∞ and the Born charges are by perturbation theory, on a shifted 2×2×2 mesh. The spectrum is the DFT code's, of independent electrons on a 2×2×2 mesh, with the empty bands raised by HSE06's shift. Tauc's line is fitted where α is 100,000 to 400,000 per cm. The index is at 1550 nm, from that spectrum alone. The index leaves out the defects' absorption, below the Tauc gap or under 0.25 eV in r²SCAN. From that cut up to the foot of the range of Tauc's fit, or to 0.2 eV above the cut if that is higher, ε₂ is capped by a curve of Tauc's form, (1 − cut/E)², which is scaled to meet the spectrum there, so that ε₂ falls to zero with no step. That shape is a choice. The cut, and the share of ε₂ that the cap keeps, are the whole glass's. A nearly gapless cell's index can be a fifth from the others'. In plain r²SCAN this cell's gap is 1.80 eV at Γ, but 1.70 eV on the spectrum's mesh, so a gap at Γ overstates its band gap.", "check_against_measurements": "None of these values has been checked against measurements.", "atoms_in_the_cell": {"S": 72, "Sb": 10, "Se": 16}, "density_g_per_cm3": 2.828, "youngs_modulus_gpa": null, "mean_coordination": 2.102, "mean_bond_length_angstrom": 2.225, "formation_energy_ev_per_atom": 0.011, "static_dielectric_constant": 6.077, "refractive_index": 2.246, "tauc_gap_ev": 2.157, "bulk_modulus_gpa": null, "shear_modulus_gpa": null, "electronic_dielectric_constant": 5.218, "hse06_gap_between_levels_at_gamma_ev": 2.376, "failures": [], "structure_relaxed_by_dft": {"cubic_cell_side_angstrom": 14.115, "positions_angstrom": {"S": [[13.284, 13.271, 5.096], [10.818, 11.501, 12.889], [12.236, 1.515, 7.09], [13.02, 8.303, 5.122], [8.178, 2.234, 13.9], [6.635, 8.733, 4.674], [0.299, 3.462, 9.826], [5.67, 13.303, 8.394], [0.932, 11.418, 7.402], [8.491, 9.328, 1.565], [12.363, 5.376, 12.129], [5.195, 9.496, 11.47], [3.923, 1.709, 1.155], [13.065, 1.972, 10.156], [11.27, 6.186, 10.62], [10.528, 3.99, 5.59], [11.256, 10.968, 9.787], [7.452, 3.456, 1.272], [8.112, 9.844, 7.809], [0.261, 10.898, 0.079], [9.671, 11.73, 5.508], [4.613, 5.555, 0.842], [9.798, 7.388, 6.274], [2.814, 1.384, 13.573], [3.107, 5.43, 9.086], [10.77, 1.97, 5.719], [8.823, 6.766, 13.167], [11.105, 4.442, 13.519], [6.574, 1.244, 13.055], [12.6, 1.107, 2.69], [1.047, 7.229, 11.545], [7.027, 0.188, 9.559], [13.708, 8.245, 8.579], [5.481, 10.417, 4.838], [2.982, 6.802, 12.098], [2.473, 0.331, 3.961], [2.87, 5.342, 7.12], [0.214, 12.919, 0.421], [4.412, 13.999, 4.472], [13.256, 7.873, 1.529], [4.746, 4.184, 9.6], [1.11, 5.005, 0.607], [5.955, 5.359, 10.735], [3.727, 10.138, 3.8], [8.336, 1.668, 3.962], [6.902, 13.374, 13.516], [1.087, 5.377, 3.93], [0.411, 13.188, 10.498], [2.902, 3.169, 12.552], [6.75, 2.273, 2.807], [1.786, 2.595, 8.615], [7.489, 6.169, 9.589], [2.434, 6.941, 3.809], [13.881, 0.921, 6.004], [1.111, 4.116, 12.883], [5.049, 1.231, 5.886], [5.939, 8.454, 13.06], [10.997, 4.903, 9.006], [9.721, 8.572, 7.959], [9.069, 14.003, 3.172], [11.795, 8.329, 0.151], [9.311, 8.508, 12.203], [11.189, 13.037, 9.89], [8.261, 12.358, 4.091], [4.323, 0.585, 7.698], [7.9, 3.097, 7.846], [8.902, 11.722, 7.4], [4.107, 10.303, 1.775], [12.233, 10.792, 11.597], [13.857, 0.69, 11.575], [1.723, 3.415, 6.807], [4.094, 12.32, 1.381]], "Sb": [[11.982, 13.301, 1.213], [7.821, 10.03, 13.442], [14.101, 10.046, 2.386], [1.235, 8.98, 6.959], [13.552, 5.887, 5.732], [8.818, 4.113, 9.893], [1.041, 9.402, 10.298], [4.589, 5.725, 4.21], [2.651, 6.986, 0.411], [9.826, 7.291, 1.245]], "Se": [[5.751, 7.215, 6.023], [3.104, 9.111, 8.769], [12.987, 11.879, 6.785], [11.965, 4.748, 4.062], [10.855, 8.401, 4.638], [9.892, 13.246, 11.635], [3.425, 12.639, 12.304], [6.231, 12.968, 1.469], [8.605, 1.037, 8.235], [13.509, 2.085, 0.929], [3.29, 10.29, 12.335], [5.745, 6.906, 2.227], [11.713, 2.325, 13.517], [2.599, 2.247, 2.844], [2.596, 13.335, 10.226], [11.823, 11.218, 2.729]]}}, "notes_on_the_results": {"why_null": "Values of youngs_modulus_gpa, bulk_modulus_gpa and shear_modulus_gpa that aren't known to be sound are left out."}, "run_times": ["melt and quench on a learned NEP in LAMMPS, and an anneal on PET-MAD-S 1.6, of which only 4 hot melts are used here, 6 runs (97 to 102 atoms): 1,256 to 1,524 s each on 4 vCPUs (AMD EPYC).", "r²SCAN+rVV10 dynamics in the DFT code, for one of a quench's four stages, 16 runs (97 to 102 atoms): 276 to 593 s each on one H100.", "r²SCAN+rVV10 relaxation, 4 runs (97 to 102 atoms): 68 to 1,091 s each on 8 vCPUs (AMD EPYC, Intel Xeon).", "r²SCAN optical spectrum and HSE06 levels in the DFT code, 4 runs (97 to 102 atoms): 90 to 259 s each on 16 vCPUs (AMD EPYC, Intel Xeon).", "r²SCAN+rVV10 elastic constants in the DFT code, with the ions' moves proposed by the learned potential PET-MAD-S 1.6, 4 runs (97 to 102 atoms): 145 to 302 s each on 16 vCPUs (AMD EPYC, Intel Xeon).", "r²SCAN response to a field in the DFT code, 4 runs (97 to 102 atoms): 16 to 23 s each on one H100.", "r²SCAN+rVV10 force constants in the DFT code, along moves proposed by the learned potential PET-MAD-S 1.6, 4 runs (97 to 102 atoms): 137 to 201 s each on 16 vCPUs (AMD EPYC, Intel Xeon)."]}